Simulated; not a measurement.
{"material": "amorphous SiO₂/largely crystalline HfO₂ with an oxide layer of 75% Po and 25% Ra", "family": "dipole layers between amorphous silica and largely crystalline hafnia", "design": {"dopant": "Ra", "codopant": "Po", "share": 75}, "added_cations_1e14_per_cm2": {"Po": 5.44, "Ra": 1.81}, "method": "Learned potentials made this structure. NEP89 quenched the two films, and PET-MAD relaxed them, and then, with every mass set to 25 u, melted the middle of the stack at 5000 K, held it at 3200 K for 4.5 ps, cooled it to 1400 K in 9 ps and then to 100 K, and relaxed it. r²SCAN at 500 eV (PAW, Γ point, dipole correction) then relaxed it for up to 12 steps, towards 0.12 eV/Å. Atoms tagged 0 stayed where the potentials put them, and those tagged 2 moved as one body. The undoped stacks' and crystalline oxides' values were calculated beforehand in the DFT code, with the same PAW files. A threshold shift is the vacuum step of a blank, which is the same stack with a layer of HfO₂, less this stack's.", "check_against_measurements": "This method missed its check: for six elements, differences between mean shifts were 0.32 V off, where 0.25 was allowed and predicting no change gives 0.44. That supports a large change's direction, and not its size. The other quantities are unchecked. No measured shift was compared for Po. No measured shift was compared for Ra.", "limits": "There is no silicon channel, gate metal or fixed charge, and the layer was put at the interface by hand. The potentials have no explicit long-range electrostatics. PET-MAD's energies favour large dipoles more than r²SCAN's do, so it probably exaggerates differences between layers. The slab's free faces can set its gap. The melt's height is fixed by an assumed volume for each oxide, which the added thickness mostly repeats.", "note": "This is one small glass. Its step scatters from glass to glass by 0.6 to 1.2 V, depending on the layer, so only the mean of many is a prediction. A state's shares are as the DFT code divides it among the atoms, and another division would give other shares.", "zero_of_the_shifts": "The blank only adds HfO₂ to HfO₂, which should shift nothing, yet its vacuum step lies 0.26 ± 0.05 V from that of the stack with no layer, for an unknown cause. So the zero of these shifts is unsure by about that much, and those from the blank were mostly more negative than the measured ones.", "threshold_shift_of_all_cells_V": {"mean": -1.266, "standard_error": 0.074, "cells": 126, "mean_from_the_stack_with_no_layer": -0.997}, "r2SCAN": {"vacuum_step_hafnia_less_silica_eV": -0.499, "slab_gap_eV": 2.62, "highest_filled_state_shares": {"O": 0.95, "Si": 0.0, "Hf": 0.05, "Ra": 0.0, "Po": 0.0}, "lowest_empty_state_shares": {"O": 0.47, "Si": 0.01, "Hf": 0.03, "Ra": 0.0, "Po": 0.49}, "threshold_shift_V": -1.407, "largest_force_left_eV_per_angstrom": 0.457, "dopants": {"Po": {"effective_coordination_number": 3.78, "oxygen_bond_angstrom": 2.09, "share_of_its_oxygens_on_Si": 0.52, "share_of_its_oxygens_on_Hf": 0.43}, "Ra": {"effective_coordination_number": 6.71, "oxygen_bond_angstrom": 2.883, "share_of_its_oxygens_on_Si": 0.35, "share_of_its_oxygens_on_Hf": 0.88}}, "Si_O_Si_bridges": 39, "oxygens_on_one_Si": 18, "O_O_bonds": 0}, "structure_from_the_learned_potentials": {"cell_angstrom": [10.5, 10.5, 30.0], "elements": "O O O O O Si O Si O O O O Si O Si O Si O Si O O O O Si O Si Si Si O Si O O O Si O Si Si O Si Si O O Si O O Si O Si O O O O O O O Si Si O O O O Si O O O O O O Si O O Si O Hf O O O O Hf Hf O O Hf O O Hf O O Hf O Hf O O O O O Hf O Hf O O O O O O O Hf O O O Hf Hf Hf O O Hf O Hf Hf O O O Hf Hf Hf O O O O O O Hf Hf Hf O O Hf O O O O O O Hf O Ra O O Po O O O O Po Po O Ra O O O O O Po Po Po O", "tags": "0001011101010110011000000001011011100000001011011100110001011111101111011222212112112211212122221211222212212112211212122211112221121112111112121111111111111111111111", "positions_angstrom": [[1.98, 3.914, 8.112], [7.871, 2.614, 8.23], [5.545, 5.747, 6.734], [2.668, 6.937, 10.76], [4.013, 0.08, 6.154], [0.896, 1.233, 12.298], [1.973, 2.024, 13.288], [2.386, 5.368, 11.111], [9.98, 6.447, 5.352], [9.034, 2.193, 14.705], [4.756, 4.007, 8.501], [9.825, 7.408, 13.475], [0.583, 4.335, 8.841], [7.176, 9.547, 9.864], [3.571, 8.214, 11.142], [0.914, 9.46, 9.091], [7.845, 2.907, 6.615], [10.028, 2.105, 12.335], [2.029, 0.0, 9.694], [8.814, 4.104, 6.093], [8.344, 1.584, 5.779], [6.611, 7.559, 8.411], [1.002, 4.284, 5.698], [5.262, 9.753, 6.77], [1.362, 9.98, 6.577], [8.335, 0.04, 6.302], [10.143, 5.045, 6.192], [9.583, 2.006, 16.208], [5.351, 8.254, 6.146], [5.942, 2.118, 12.143], [1.987, 6.252, 17.05], [2.798, 0.661, 8.405], [9.063, 4.468, 13.073], [7.634, 0.029, 11.045], [6.194, 6.812, 15.137], [9.176, 7.733, 5.99], [5.084, 4.227, 6.932], [10.095, 8.07, 7.287], [2.203, 3.553, 6.524], [0.196, 9.522, 7.642], [6.27, 3.27, 6.364], [4.989, 9.603, 8.357], [7.001, 7.88, 16.156], [9.394, 0.018, 7.557], [8.478, 1.231, 10.345], [5.13, 4.184, 10.06], [2.123, 1.965, 6.219], [6.239, 5.248, 14.614], [8.517, 9.625, 12.043], [6.223, 5.344, 10.351], [6.756, 10.362, 6.641], [8.835, 9.25, 5.373], [3.514, 8.288, 12.772], [6.256, 0.536, 11.807], [10.26, 2.956, 9.014], [2.582, 0.539, 6.806], [6.294, 7.138, 6.863], [3.026, 9.596, 10.569], [7.734, 7.048, 6.182], [3.459, 7.829, 15.473], [8.456, 3.865, 10.54], [8.896, 2.87, 13.214], [5.705, 2.8, 10.69], [7.352, 2.536, 12.862], [1.406, 1.078, 10.756], [10.331, 5.324, 7.795], [3.688, 4.488, 10.735], [1.03, 4.993, 10.263], [8.76, 2.621, 9.563], [8.662, 2.84, 17.251], [3.7, 4.014, 6.115], [5.933, 8.7, 9.33], [0.401, 8.573, 15.646], [1.823, 7.499, 23.12], [5.32, 0.816, 24.648], [0.072, 1.13, 22.822], [5.32, 3.623, 24.586], [2.752, 3.422, 18.511], [8.824, 2.249, 23.115], [8.527, 5.054, 17.184], [3.892, 0.478, 19.312], [1.82, 0.816, 24.643], [3.253, 4.034, 20.503], [3.288, 2.387, 15.659], [5.324, 8.876, 24.594], [5.324, 7.5, 23.125], [8.556, 4.938, 20.663], [10.268, 0.003, 19.293], [3.574, 10.165, 24.22], [1.6, 5.024, 20.56], [0.074, 10.167, 24.218], [1.775, 10.248, 20.641], [3.572, 1.131, 22.828], [8.823, 6.064, 24.645], [5.318, 6.063, 24.648], [7.077, 8.908, 22.643], [1.326, 4.224, 17.264], [0.072, 6.383, 22.826], [1.793, 1.242, 19.327], [7.51, 10.367, 19.351], [1.821, 6.063, 24.641], [3.572, 6.383, 22.825], [1.819, 3.623, 24.581], [7.072, 6.384, 22.833], [5.332, 9.264, 20.745], [3.566, 3.653, 22.631], [0.07, 4.912, 24.21], [9.351, 0.491, 16.784], [0.072, 8.903, 22.64], [4.117, 0.043, 14.961], [10.303, 4.09, 20.424], [3.569, 4.913, 24.212], [5.321, 2.249, 23.119], [6.73, 2.236, 18.961], [5.087, 4.929, 20.386], [7.074, 10.166, 24.224], [7.092, 4.888, 18.51], [1.821, 2.248, 23.112], [3.207, 3.69, 13.894], [1.826, 8.874, 24.589], [8.821, 3.625, 24.584], [0.068, 3.654, 22.627], [0.174, 8.758, 20.515], [5.75, 0.637, 20.038], [8.753, 1.43, 19.051], [10.152, 5.414, 15.873], [7.071, 3.657, 22.633], [7.073, 1.134, 22.834], [8.824, 8.875, 24.597], [9.047, 7.8, 21.055], [10.22, 4.861, 18.376], [7.071, 4.914, 24.217], [6.82, 3.881, 20.323], [3.373, 9.068, 20.449], [0.087, 8.012, 18.66], [8.827, 0.817, 24.645], [0.139, 9.467, 17.419], [2.084, 2.387, 20.974], [7.291, 4.487, 15.56], [8.743, 2.362, 20.83], [0.19, 2.501, 19.084], [3.581, 8.907, 22.638], [7.429, 9.091, 15.194], [8.824, 7.502, 23.126], [0.739, 10.298, 13.054], [7.118, 7.566, 19.625], [2.237, 5.071, 12.698], [5.737, 8.354, 17.077], [9.437, 9.324, 13.895], [6.444, 5.35, 13.011], [5.359, 2.325, 21.052], [0.64, 2.444, 16.276], [1.968, 4.52, 15.255], [4.009, 6.836, 17.237], [4.825, 8.777, 14.259], [1.867, 7.749, 21.022], [5.859, 2.176, 16.322], [4.763, 4.636, 14.863], [5.09, 8.088, 10.579], [3.527, 7.976, 18.777], [4.742, 2.478, 13.129], [1.786, 0.14, 17.435], [7.926, 5.516, 11.588], [0.987, 6.524, 14.89], [2.144, 0.807, 15.279], [8.11, 7.09, 16.997]]}, "structure_after_r2SCAN": {"cell_angstrom": [10.5, 10.5, 30.0], "elements": "O O O O O Si O Si O O O O Si O Si O Si O Si O O O O Si O Si Si Si O Si O O O Si O Si Si O Si Si O O Si O O Si O Si O O O O O O O Si Si O O O O Si O O O O O O Si O O Si O Hf O O O O Hf Hf O O Hf O O Hf O O Hf O Hf O O O O O Hf O Hf O O O O O O O Hf O O O Hf Hf Hf O O Hf O Hf Hf O O O Hf Hf Hf O O O O O O Hf Hf Hf O O Hf O O O O O O Hf O Ra O O Po O O O O Po Po O Ra O O O O O Po Po Po O", "tags": "0001011101010110011000000001011011100000001011011100110001011111101111011222212112112211212122221211222212212112211212122211112221121112111112121111111111111111111111", "positions_angstrom": [[1.98, 3.914, 8.112], [7.871, 2.614, 8.23], [5.545, 5.747, 6.734], [2.662, 7.0, 10.674], [4.013, 0.08, 6.154], [1.054, 1.499, 12.193], [2.142, 2.317, 13.122], [2.366, 5.458, 11.086], [9.98, 6.447, 5.352], [9.265, 2.509, 14.479], [4.756, 4.007, 8.501], [9.916, 7.568, 13.295], [0.583, 4.335, 8.841], [7.152, 9.593, 9.873], [3.56, 8.248, 11.172], [0.914, 9.46, 9.091], [7.845, 2.907, 6.615], [10.201, 2.396, 12.106], [2.037, 0.013, 9.689], [8.814, 4.104, 6.093], [8.344, 1.584, 5.779], [6.611, 7.559, 8.411], [1.002, 4.284, 5.698], [5.262, 9.753, 6.77], [1.362, 9.98, 6.577], [8.335, 0.04, 6.302], [10.143, 5.045, 6.192], [9.771, 2.177, 15.954], [5.351, 8.254, 6.146], [6.056, 2.258, 12.158], [2.105, 6.319, 17.332], [2.798, 0.661, 8.405], [9.151, 4.726, 12.851], [7.619, 0.101, 11.035], [6.736, 6.958, 14.496], [9.176, 7.733, 5.99], [5.084, 4.227, 6.932], [10.095, 8.07, 7.287], [2.203, 3.553, 6.524], [0.196, 9.522, 7.642], [6.27, 3.27, 6.364], [4.989, 9.603, 8.357], [7.252, 7.974, 15.703], [9.394, 0.018, 7.557], [8.472, 1.296, 10.345], [5.113, 4.265, 10.048], [2.123, 1.965, 6.219], [6.374, 5.365, 14.346], [8.54, 9.709, 12.008], [6.197, 5.453, 10.18], [6.756, 10.362, 6.641], [8.835, 9.25, 5.373], [3.491, 8.264, 12.793], [6.286, 0.654, 11.829], [10.26, 2.956, 9.014], [2.582, 0.539, 6.806], [6.294, 7.138, 6.863], [3.008, 9.641, 10.614], [7.734, 7.048, 6.182], [3.422, 7.749, 15.479], [8.438, 3.985, 10.42], [9.054, 3.126, 12.993], [5.71, 2.917, 10.723], [7.548, 2.619, 12.71], [1.486, 1.199, 10.653], [10.331, 5.324, 7.795], [3.687, 4.565, 10.778], [1.025, 5.018, 10.251], [8.76, 2.666, 9.55], [8.782, 2.916, 17.022], [3.7, 4.014, 6.115], [5.931, 8.712, 9.336], [0.536, 8.608, 15.498], [1.86, 7.892, 22.897], [5.357, 1.209, 24.424], [0.109, 1.522, 22.598], [5.356, 4.016, 24.362], [2.87, 3.549, 18.366], [8.86, 2.642, 22.892], [8.541, 5.235, 16.956], [3.997, 0.843, 19.035], [1.857, 1.209, 24.42], [3.333, 4.332, 20.312], [3.495, 2.566, 15.546], [5.361, 9.269, 24.371], [5.36, 7.893, 22.901], [8.581, 5.291, 20.458], [10.188, 0.254, 18.96], [3.61, 10.558, 23.996], [1.659, 5.294, 20.227], [0.111, 10.56, 23.994], [1.826, 10.58, 20.274], [3.609, 1.523, 22.604], [8.86, 6.456, 24.422], [5.355, 6.455, 24.424], [7.113, 9.301, 22.419], [1.335, 4.438, 17.253], [0.109, 6.775, 22.602], [1.975, 1.649, 19.05], [7.438, 10.76, 18.902], [1.858, 6.456, 24.418], [3.609, 6.776, 22.602], [1.856, 4.016, 24.357], [7.109, 6.777, 22.609], [5.376, 9.702, 20.564], [3.603, 4.045, 22.407], [0.107, 5.305, 23.987], [9.624, 0.577, 16.192], [0.109, 9.296, 22.416], [4.131, 0.056, 14.977], [10.32, 4.424, 20.249], [3.605, 5.306, 23.988], [5.358, 2.641, 22.895], [6.863, 2.671, 18.854], [5.077, 5.387, 20.064], [7.111, 10.559, 24.0], [7.121, 5.264, 18.265], [1.858, 2.641, 22.888], [3.324, 3.944, 13.909], [1.862, 9.267, 24.366], [8.858, 4.017, 24.361], [0.104, 4.047, 22.404], [0.202, 9.098, 20.289], [5.79, 1.041, 19.829], [8.808, 1.781, 18.888], [10.254, 5.531, 15.677], [7.107, 4.05, 22.409], [7.109, 1.527, 22.611], [8.861, 9.268, 24.374], [9.065, 8.189, 20.818], [10.135, 5.125, 18.198], [7.107, 5.306, 23.993], [6.819, 4.314, 20.108], [3.43, 9.403, 20.223], [0.281, 8.258, 18.481], [8.864, 1.21, 24.422], [0.28, 9.661, 17.204], [2.119, 2.695, 20.778], [7.326, 4.555, 15.357], [8.912, 2.694, 20.645], [0.318, 2.859, 18.805], [3.618, 9.299, 22.414], [7.691, 9.297, 14.903], [8.86, 7.895, 22.902], [0.861, 10.613, 13.014], [7.117, 7.946, 19.346], [2.199, 5.26, 12.688], [5.844, 8.349, 16.435], [9.572, 9.499, 13.774], [6.469, 5.135, 12.743], [5.308, 2.782, 20.802], [0.803, 2.657, 16.128], [2.153, 4.759, 15.275], [4.017, 6.811, 17.253], [4.764, 8.765, 14.35], [1.935, 8.11, 20.796], [6.1, 2.105, 15.972], [4.825, 5.088, 14.698], [5.085, 8.134, 10.597], [3.858, 8.289, 18.554], [4.986, 2.636, 13.278], [1.928, 0.342, 17.214], [7.884, 5.641, 11.386], [0.98, 6.655, 14.594], [2.276, 1.06, 15.19], [8.288, 7.278, 16.684]]}, "run_times": ["melt and quench of 2 cells with the learned potential PET-MAD, 64 runs (166 atoms): 2,063 to 6,003 s each on 4 vCPUs (AMD EPYC, Intel Xeon).", "r²SCAN relaxation, 128 runs (166 atoms): 557 to 3,109 s each on 16 vCPUs (AMD EPYC, Intel Xeon).", "HSE06 single point, 4 runs (166 atoms): 847 to 1,569 s each on 16 vCPUs (AMD EPYC, Intel Xeon)."]}